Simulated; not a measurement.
{"material": "amorphous Fe₆₈B₂₅Sc₇", "nominal_atomic_percent": {"B": 25.0, "Fe": 68.0, "Sc": 7.0}, "how_its_cells_were_made": "The learned potential PET-OMat-S 1.0 cooled 4 melts of about 100 atoms (starting temperature 2400 to 2600 K) at 67 to 72 K/ps, with its pressure corrected to DFT's, to 45% of their starting temperature, and then to 300 K in a few ps. VASP, in r²SCAN at one k-point, with collinear spin from a ferromagnetic start, then relaxed each glass's atoms and volume at 0 K. So fast a quench leaves more disorder than a real glass has, and the composition may really crystallise or unmix.", "cell": "Number 2 of 4. One cell's values scatter about the glass's.", "atoms_in_the_cell": {"B": 25, "Fe": 68, "Sc": 7}, "structure": {"method": "A learned potential's quench, relaxed in r²SCAN by VASP.", "cubic_cell_side_angstrom": 10.301, "positions_angstrom": {"B": [[5.33, 4.82, 7.18], [1.58, 7.08, 4.55], [8.56, 6.21, 3.15], [8.3, 4.98, 8.42], [3.96, 2.77, 4.64], [0.07, 2.37, 1.91], [6.15, 8.64, 2.15], [4.93, 7.62, 5.03], [3.24, 10.04, 2.07], [7.75, 0.48, 2.13], [7.28, 4.13, 4.51], [2.01, 8.05, 9.28], [9.38, 6.42, 8.27], [1.94, 2.58, 2.12], [10.17, 9.61, 4.19], [1.03, 0.65, 4.21], [1.29, 4.12, 5.65], [4.35, 5.6, 0.28], [0.7, 7.72, 1.77], [4.6, 4.39, 4.24], [0.25, 2.84, 6.36], [5.22, 1.42, 4.35], [1.73, 4.44, 9.7], [2.67, 7.57, 7.69], [3.7, 7.03, 1.24]], "Fe": [[8.94, 3.23, 0.69], [6.7, 1.95, 1.1], [4.21, 1.5, 6.33], [1.45, 1.42, 7.7], [5.29, 1.06, 9.65], [1.23, 0.65, 2.11], [1.82, 6.3, 0.33], [4.45, 5.47, 2.39], [5.95, 5.51, 9.06], [6.29, 8.38, 6.29], [6.16, 8.13, 8.93], [5.45, 0.33, 2.5], [4.85, 2.95, 2.72], [9.99, 4.9, 9.68], [3.21, 2.56, 8.97], [6.29, 7.0, 3.51], [3.56, 5.01, 8.65], [3.1, 1.16, 3.64], [0.31, 5.36, 4.27], [3.6, 4.18, 6.22], [4.6, 6.77, 7.11], [0.64, 2.72, 3.89], [4.62, 9.78, 4.9], [8.76, 2.91, 5.34], [0.82, 4.3, 1.77], [8.26, 5.8, 5.03], [5.36, 2.95, 7.98], [2.12, 2.26, 5.63], [1.16, 6.29, 8.41], [7.33, 4.12, 6.86], [3.62, 6.18, 4.5], [9.75, 6.08, 1.52], [2.54, 4.07, 3.73], [4.66, 9.25, 0.61], [3.0, 8.11, 5.71], [5.79, 7.07, 0.85], [7.65, 0.94, 9.16], [9.29, 1.14, 3.36], [0.95, 2.54, 10.2], [5.87, 5.62, 5.38], [1.28, 9.17, 7.7], [7.11, 2.14, 3.5], [5.81, 3.14, 5.38], [9.69, 9.35, 2.06], [10.02, 0.79, 5.89], [7.91, 6.6, 9.86], [7.25, 3.37, 9.36], [4.22, 8.21, 2.96], [3.62, 1.66, 1.16], [9.81, 0.38, 8.41], [5.08, 3.57, 0.14], [9.31, 2.79, 8.12], [9.82, 4.97, 6.8], [3.88, 7.32, 9.46], [1.84, 8.98, 3.58], [1.45, 3.82, 7.77], [1.98, 5.98, 6.27], [8.97, 3.94, 3.11], [7.57, 6.62, 7.26], [2.07, 6.41, 2.64], [10.05, 7.56, 3.55], [2.35, 8.5, 1.1], [8.06, 9.03, 7.9], [2.2, 10.23, 5.78], [2.99, 4.06, 1.0], [7.2, 9.56, 0.54], [9.39, 0.89, 0.6], [7.94, 7.63, 1.8]], "Sc": [[10.02, 7.85, 6.18], [4.16, 9.61, 7.82], [2.07, 0.13, 9.91], [6.97, 4.82, 1.76], [6.99, 0.99, 6.56], [9.94, 8.29, 9.86], [7.68, 9.24, 4.12]]}}, "density": {"method": "The volume that VASP's r²SCAN gave after the learned potential's quench.", "known_error": "Against 31 measured amorphous metals it was 3% high on average, and its root-mean-square error in a change was 9%.", "g_per_cm3": 6.66}}